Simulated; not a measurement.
{"formula": "LuInO3", "space_group": "P6_3cm", "property": "phonon spectrum", "method": {"name": "harmonic phonons by finite displacements in r²SCAN", "program": "The DFT code for the forces and phonopy 4.13 for the interpolation, with our own scripts for the force constants and sums", "known_error": "In our tests of r²SCAN on insulators without moments, the highest optical frequency at Γ, without any longitudinal shift, was typically 1.3% from the measured one (91 crystals) and the entropy at 298 K 1.2% (62), with nine in ten within about 6 and 4%, but one soft polar mode was 30% too low."}, "notes": ["The force constants are from frozen waves at 4 distinct wavevectors, on a superlattice that is at least 12 Å across.", "The LO–TO splitting is from Born charges and ε∞ found by perturbation theory with r²SCAN.", "The sums over the modes are given whether or not the crystal survives to each temperature, and leave out anharmonicity and thermal expansion.", "An instability between the calculated wavevectors could be missed, as could a weak one to a uniform strain.", "The Debye temperature is that of a Debye spectrum with the same mean frequency, and can lie far from the usual one, which rests on the sound waves.", "The dispersion's lines are in the reciprocal axes of the conventional cell, and run from Γ up to the wave that doubles the primitive cell. A point with * is interpolated, which is least sure for the lowest branches, and can make a real mode imaginary. At ζ = 0 the longitudinal modes have their shift for that direction.", "The remaining notes are on the crystal's structure and ground state.", "The gap of an oxide of Zn, Cd, In or tetravalent Sn in r²SCAN is often half the real one."], "caution": "The crystal's structure or ground state is in some doubt; see the notes after the results.", "structure": {"cell": {"a": 6.202, "c": 12.189}, "sites": [["Lu", "2a", 0, 0, 0], ["Lu", "4b", "1/3", "2/3", 0.0359], ["In", "6c", 0.3333, 0, 0.2699], ["O", "2a", 0, 0, 0.3065], ["O", "4b", "1/3", "2/3", 0.2372], ["O", "6c", 0.3027, 0, 0.0972], ["O", "6c", 0.367, 0, 0.4402]], "relaxed_in": "r²SCAN", "starting_structure": "a calculated one from the Alexandria database"}, "values": {"has_imaginary_modes": false, "highest_frequency_cm-1": 645, "optical_frequencies_at_gamma_cm-1": [60, 60, 81, 81, 95, 95, 98, 105, 105, 119, 125, 125, 129, 129, 139, 139, 140, 140, 141, 154, 154, 158, 158, 160, 187, 187, 188, 190, 190, 199, 209, 211, 217, 238, 240, 261, 261, 263, 263, 273, 282, 320, 320, 322, 328, 328, 329, 335, 363, 363, 368, 368, 373, 382, 382, 384, 384, 388, 426, 438, 438, 440, 442, 442, 480, 482, 487, 500, 500, 504, 504, 539, 539, 541, 541, 559, 566, 566, 568, 568, 612, 612, 613, 614, 614, 615, 645], "frequencies_at_zone_boundary_cm-1": {"A": [38, 38, 38, 38, 79, 79, 90, 90, 90, 90, 101, 101, 113, 113, 126, 126, 126, 126, 143, 143, 143, 143, 152, 152, 152, 152, 190, 190, 190, 190, 195, 195, 200, 200, 221, 221, 251, 251, 256, 256, 262, 262, 262, 262, 326, 326, 326, 326, 352, 352, 355, 355, 361, 361, 361, 361, 383, 383, 383, 383, 421, 421, 442, 442, 442, 442, 481, 481, 484, 484, 502, 502, 502, 502, 540, 540, 540, 540, 568, 568, 568, 568, 613, 613, 613, 613, 614, 614, 645, 645], "M": [74, 78, 79, 81, 88, 92, 96, 97, 98, 102, 103, 106, 109, 110, 110, 113, 118, 120, 120, 122, 130, 136, 138, 157, 173, 174, 177, 180, 183, 183, 185, 193, 197, 206, 221, 223, 256, 261, 270, 275, 280, 282, 284, 294, 298, 311, 316, 316, 317, 323, 346, 351, 353, 353, 355, 361, 369, 379, 381, 384, 418, 418, 432, 433, 442, 459, 478, 484, 487, 492, 503, 509, 513, 523, 525, 533, 540, 541, 558, 568, 569, 577, 595, 595, 617, 619, 623, 626, 626, 633], "L": [81, 81, 84, 84, 84, 84, 90, 90, 93, 93, 103, 103, 111, 111, 114, 114, 118, 118, 134, 134, 136, 136, 145, 145, 173, 173, 173, 173, 184, 184, 190, 190, 200, 200, 223, 223, 268, 268, 270, 270, 271, 271, 289, 289, 304, 304, 318, 318, 332, 332, 341, 341, 352, 352, 361, 361, 369, 369, 381, 381, 425, 425, 432, 432, 444, 444, 482, 482, 492, 492, 510, 510, 513, 513, 523, 523, 534, 534, 571, 571, 586, 586, 586, 586, 618, 618, 624, 624, 629, 629]}, "dispersion_cm-1": {"(ζ, 0, 0)": {"ζ = 0": [0, 0, 0, 60, 60, 81, 81, 95, 96, 98, 105, 105, 119, 125, 125, 129, 129, 139, 139, 140, 140, 141, 154, 154, 158, 158, 160, 187, 187, 188, 190, 191, 199, 209, 211, 217, 238, 240, 261, 261, 263, 273, 282, 319, 320, 322, 328, 328, 329, 335, 357, 363, 363, 368, 373, 375, 382, 382, 384, 388, 418, 426, 438, 438, 440, 442, 443, 480, 482, 487, 500, 504, 504, 534, 539, 539, 541, 559, 565, 566, 568, 568, 604, 612, 612, 613, 614, 614, 615, 646], "ζ = 1/4*": [41, 44, 71, 79, 79, 87, 98, 99, 100, 102, 108, 109, 111, 113, 114, 116, 123, 125, 127, 131, 135, 138, 141, 153, 157, 164, 167, 177, 179, 194, 195, 202, 205, 208, 215, 216, 248, 255, 256, 268, 271, 272, 277, 310, 315, 316, 322, 326, 326, 331, 349, 355, 356, 363, 365, 369, 372, 380, 384, 386, 417, 420, 427, 434, 447, 457, 468, 472, 480, 491, 506, 508, 511, 526, 528, 537, 538, 557, 560, 566, 570, 574, 583, 609, 614, 616, 618, 624, 630, 635], "ζ = 1/2": [74, 78, 79, 81, 88, 92, 96, 97, 98, 102, 103, 106, 109, 110, 110, 113, 118, 120, 120, 122, 130, 136, 138, 157, 173, 174, 177, 180, 183, 183, 185, 193, 197, 206, 221, 223, 256, 261, 270, 275, 280, 282, 284, 294, 298, 311, 316, 316, 317, 323, 346, 351, 353, 353, 355, 361, 369, 379, 381, 384, 418, 418, 432, 433, 442, 459, 478, 484, 487, 492, 503, 509, 513, 523, 525, 533, 540, 541, 558, 568, 569, 577, 595, 595, 617, 619, 623, 626, 626, 633]}, "(ζ, ζ, 0)": {"ζ = 0": [0, 0, 0, 60, 60, 81, 81, 95, 96, 98, 105, 105, 119, 125, 125, 129, 129, 139, 139, 140, 140, 141, 154, 154, 158, 158, 160, 187, 187, 188, 190, 191, 199, 209, 211, 217, 238, 240, 261, 261, 263, 273, 282, 319, 320, 322, 328, 328, 329, 335, 357, 363, 363, 368, 373, 375, 382, 382, 384, 388, 418, 426, 438, 438, 440, 442, 443, 480, 482, 487, 500, 504, 504, 534, 539, 539, 541, 559, 565, 566, 568, 568, 604, 612, 612, 613, 614, 614, 615, 646], "ζ = 1/3*": [74, 74, 76, 82, 82, 87, 95, 95, 96, 102, 102, 107, 107, 107, 110, 113, 113, 115, 119, 119, 127, 152, 154, 154, 172, 172, 181, 190, 190, 194, 194, 196, 199, 199, 206, 211, 256, 265, 265, 282, 282, 293, 293, 298, 298, 299, 302, 308, 316, 316, 351, 353, 353, 355, 361, 371, 371, 374, 375, 375, 420, 426, 426, 439, 439, 443, 481, 481, 490, 501, 501, 519, 519, 523, 523, 529, 531, 532, 559, 567, 567, 584, 592, 592, 621, 621, 623, 623, 625, 634], "ζ = 1/2": [74, 78, 79, 81, 88, 92, 96, 97, 98, 102, 103, 106, 109, 110, 110, 113, 118, 120, 120, 122, 130, 136, 138, 157, 173, 174, 177, 180, 183, 183, 185, 193, 197, 206, 221, 223, 256, 261, 270, 275, 280, 282, 284, 294, 298, 311, 316, 316, 317, 323, 346, 351, 353, 353, 355, 361, 369, 379, 381, 384, 418, 418, 432, 433, 442, 459, 478, 484, 487, 492, 503, 509, 513, 523, 525, 533, 540, 541, 558, 568, 569, 577, 595, 595, 617, 619, 623, 626, 626, 633]}, "(0, 0, ζ)": {"ζ = 0": [0, 0, 0, 60, 60, 81, 81, 95, 95, 98, 105, 105, 120, 125, 125, 129, 129, 139, 139, 140, 140, 141, 154, 154, 158, 158, 160, 187, 187, 188, 190, 190, 206, 209, 217, 226, 240, 240, 261, 261, 263, 263, 273, 282, 320, 320, 322, 328, 328, 329, 363, 363, 368, 368, 373, 375, 382, 382, 384, 384, 413, 426, 438, 438, 442, 442, 480, 481, 482, 487, 500, 500, 504, 504, 539, 539, 541, 541, 566, 566, 568, 568, 611, 612, 612, 614, 614, 615, 645, 646], "ζ = 1/4*": [20, 20, 40, 53, 53, 85, 85, 94, 94, 99, 104, 106, 117, 118, 125, 125, 128, 128, 141, 141, 141, 141, 153, 153, 156, 156, 179, 188, 188, 190, 190, 192, 203, 207, 218, 226, 242, 243, 261, 261, 263, 263, 264, 272, 322, 322, 328, 328, 333, 338, 361, 361, 365, 365, 368, 368, 382, 382, 383, 383, 416, 425, 440, 440, 442, 442, 481, 482, 482, 486, 501, 501, 503, 503, 539, 539, 541, 541, 566, 566, 568, 568, 612, 612, 612, 613, 613, 615, 645, 645], "ζ = 1/2": [38, 38, 38, 38, 79, 79, 90, 90, 90, 90, 101, 101, 113, 113, 126, 126, 126, 126, 143, 143, 143, 143, 152, 152, 152, 152, 190, 190, 190, 190, 195, 195, 200, 200, 221, 221, 251, 251, 256, 256, 262, 262, 262, 262, 326, 326, 326, 326, 352, 352, 355, 355, 361, 361, 361, 361, 383, 383, 383, 383, 421, 421, 442, 442, 442, 442, 481, 481, 484, 484, 502, 502, 502, 502, 540, 540, 540, 540, 568, 568, 568, 568, 613, 613, 613, 613, 614, 614, 645, 645]}}, "density_of_states": {"bin_width_cm-1": 40, "percent_of_modes": [0, 3, 15, 9, 8, 4, 7, 6, 8, 7, 5, 3, 7, 5, 6, 7, 0]}, "mean_frequency_cm-1": 317, "mean_frequency_by_element_cm-1": {"Lu": 129, "In": 184, "O": 424}, "debye_temperature_of_the_mean_frequency_K": 608, "widest_gap_cm-1": 25, "branch_groups": [{"branches": 36, "range_cm-1": [0, 227], "kinetic_energy_percent": {"Lu": 48, "In": 42}}, {"branches": 24, "range_cm-1": [238, 388], "kinetic_energy_percent": {"O": 92}}, {"branches": 30, "range_cm-1": [413, 645], "kinetic_energy_percent": {"O": 96}}], "zero_point_energy_meV_per_atom": 58.9, "vibrational_free_energy_meV_per_atom": {"50 K": 59, "100 K": 57, "200 K": 46, "298 K": 27, "600 K": -68, "1000 K": -251}, "vibrational_entropy_J_per_K_mol_atoms": {"50 K": 1.7, "100 K": 6.0, "200 K": 14.8, "298 K": 22.1, "600 K": 37.5, "1000 K": 49.7}, "isochoric_heat_capacity_J_per_K_mol_atoms": {"50 K": 3.8, "100 K": 9.1, "200 K": 16.3, "298 K": 20.0, "600 K": 23.5, "1000 K": 24.4}, "isochoric_specific_heat_at_298_K_J_per_g_K": 0.296, "mean_on_site_force_constant_N_per_m": {"Lu": 207, "In": 312, "O": 186}, "rms_displacement_along_one_axis_at_298_K_Å": {"Lu": 0.064, "In": 0.065, "O": 0.076}, "rms_displacement_along_one_axis_at_0_K_Å": {"Lu": 0.03, "In": 0.032, "O": 0.054}, "rms_displacement_by_axis_at_298_K_Å": {"Lu": {"c": 0.065, "perpendicular to c": 0.064}, "In": {"c": 0.059, "perpendicular to c": 0.068}, "O": {"c": 0.074, "perpendicular to c": 0.078}}}, "ground_state": {"method": "r²SCAN", "program": "dft", "energy_above_hull_meV_per_atom": 33, "magnetic_order": "none"}, "notes_on_the_results": {"notes": ["The optical frequencies at Γ are without the shift of the longitudinal modes, which takes none above the highest.", "The zone's boundary is listed only where a wave doubles the cell. The softest mode there has 58% of its kinetic energy on Lu, 30% on In and 12% on O, and moves the atoms mostly perpendicular to c. Lu moves furthest.", "The remaining notes are on the crystal's structure and ground state.", "Learned potentials relaxed some other structures of this formula and put them higher, and DFT didn't calculate them, so one may still be lower."]}, "run_times": {"this_property": ["r²SCAN single point (30 atoms, 144 k-points): 87 s on 4 vCPUs (AMD EPYC).", "r²SCAN single point, 80 runs: from 52 s (30 atoms, 144 k-points) to 3.5 min (60 atoms, 72 k-points) on 16 vCPUs (AMD EPYC), summing to 2.7 h.", "r²SCAN DFPT permittivity and Born charges with their ground state (30 atoms, 75 k-points, further k-points of its own for the field's response): 53 s on 16 vCPUs (AMD EPYC).", "phonopy, phonon spectrum and thermal properties from given force constants (30 atoms): 6 s on 4 vCPUs (AMD EPYC).", "phonopy, phonon density of states from given force constants (30 atoms): 3 s on 4 vCPUs (AMD EPYC).", "phonopy, phonon dispersion from given force constants (30 atoms): 2 s on 4 vCPUs (AMD EPYC).", "Together these used 44 vCPU-hours."]}}